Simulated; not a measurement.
{"formula": "Ba3MgU2O9", "space_group": "P-3m1", "property": "effective masses", "method": {"name": "r²SCAN+U without spin–orbit coupling or phonons, as the bare bands' conductivity masses, averaged over each edge's carriers at 300 K", "program": "The DFT code and BoltzTraP2 26.3.1"}, "notes": ["A carrier's mass is the harmonic mean over directions.", "The distance to the next band is the least at one k-point, among the states within 0.1 eV of the edge.", "The moments are held in their order, which a real crystal may have lost at 300 K. Another order, even of nearly the same energy, can halve or double a heavy mass.", "Values are capped at 50 mₑ. A heavier mass is only rough, and the interpolation's noise can make it far too light.", "These masses can depend strongly on the U, and with the same U two codes differed by a quarter in one of our tests. Real carriers in such a crystal may hop as small polarons, which are left out.", "In reality an actinide's 5f bands are much changed by spin–orbit coupling and by correlation, which are left out, so the figures for any edge that is made of them are only a rough guide.", "The remaining notes are on the crystal's structure and ground state.", "The ground state's moments on uranium are the spins alone, without the orbital moments that spin–orbit coupling brings. The real moments on uranium, and their order, may be quite different, or they may vanish.", "In our tests on UO₂, CeO₂ and CeF₃, the gap in r²SCAN+U was about 1 to 3 eV too narrow (against the measured gaps in Chen and Kaltsoyannis, J. Phys. Chem. C 126, 11426, 2022; Lukens et al., Chemical Science, 2023; and Itoh et al., Journal of Luminescence, 2009).", "With spin–orbit coupling a gap in r²SCAN+U is usually too narrow, so it needn't be nearer the real one than the gap without.", "r²SCAN+U can choose the wrong magnetic order, or give one to a crystal that really has none."], "caution": "Some of these results are doubtful; see the notes after them.", "structure": {"cell": {"a": 6.034, "c": 7.456}, "sites": [["Ba", "1a", 0, 0, 0], ["Ba", "2d", "1/3", "2/3", 0.3485], ["Mg", "1b", 0, 0, 0.5], ["U", "2d", "1/3", "2/3", 0.8213], ["O", "3e", 0.5, 0, 0], ["O", "6i", 0.1665, 0.8335, 0.6649]], "relaxed_in": "r²SCAN+U (U = 1 eV on uranium)", "starting_structure": "a calculated one from the Alexandria database"}, "values": {"electron_mass_mₑ": 4.8, "electron_masses_by_direction_mₑ": {"in the ab plane": 3.4, "along c": 27}, "electron_density_of_states_mass_mₑ": 8.1, "effective_density_of_conduction_states_at_300_K_per_cm3": 5.8e+20, "conduction_bottom_at": "Γ", "distance_to_the_next_conduction_band_of_its_spin_eV": 0.0, "hole_mass_mₑ": "over 50", "hole_masses_by_direction_mₑ": {"in the ab plane": "over 50", "along c": 44}, "hole_density_of_states_mass_mₑ": 32, "effective_density_of_valence_states_at_300_K_per_cm3": 4.5e+21, "valence_top_at": "K", "distance_to_the_next_valence_band_of_its_spin_eV": 1.02}, "ground_state": {"method": "r²SCAN+U", "program": "dft", "energy_above_hull_meV_per_atom": 0, "magnetic_order": "antiferromagnetic"}, "notes_on_the_results": {"notes": ["Two bands of one spin meet at the conduction bottom, to within 5 meV.", "The valence band comes within 0.02 eV of its top at Γ too.", "Holes, whose edge lies at K: 1400 mₑ in the ab plane and 44.4 along c, with a harmonic mean of 130. Their band comes within 0.02 eV of that edge at Γ, where the gap counts as direct. Their density-of-states mass, with all bands and valleys, is 31.7 mₑ. At the edge's own wavevector, the next band of its spin lies 1.02 eV lower. Among the states within 0.1 eV of the edge, that vertical distance is no smaller.", "The remaining notes are on the crystal's structure and ground state.", "One compound that might be among its lowest competing phases, Ba₁₇U₁₁O₄₂ (from the Materials Project, space group P-1, with 70 atoms in its primitive cell), went uncalculated, so the energy above the hull may be too low."], "on_the_method": {"known_error": "We have no test on magnets or on bands as narrow as its electrons' and holes', whose masses depend strongly on the functional and the U, and whose real carriers often hop as small polarons."}}, "run_times": {"this_property": ["r²SCAN+U single point with band energies, 5 runs (15 atoms, 144 k-points, spin-polarised): from 21 s (bands at 34 k-points) to 2.5 min (bands at 320 k-points) on 16 vCPUs, summing to 5.9 min.", "BoltzTraP2, band interpolation and Boltzmann transport (15 atoms, 14 bands, 213 irreducible k-points): 6 s on 4 vCPUs (AMD EPYC).", "Together these used 94 vCPU-minutes."]}}